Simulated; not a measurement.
{"material": "amorphous Si₃₁Ge₂₀Te₄₉", "family": "selector and phase-change alloys", "design": {"base": "Te", "second": "Ge", "second_percent": 20, "third": "Si", "third_percent": 31, "fourth": null, "fourth_percent": 0}, "nominal_atomic_percent": {"Ge": 20.0, "Si": 31.0, "Te": 49.0}, "method": "One cell of this glass, which learned potentials quenched from the melt and DFT then relaxed. One cell's values scatter about the glass's. The melts were cooled under a load, which was chosen to bring six trial glasses near their measured densities. So fast a quench leaves more disorder than a real glass has, and the composition may really crystallise or unmix. VASP then calculated the cells in r²SCAN+rVV10 at one k-point, without spin. A cell counts as relaxed if no force is over 0.15 eV/Å. A learned potential proposes how the ions follow a strain or a field, and directions in which it slides are pinned. That can leave one cell's modulus a fifth too high. The moduli are Voigt's averages, an upper bound. Neighbours are counted within 0.4 Å of the sum of their covalent radii but not across four-membered rings, and their means are over the atoms. The mean bond length averages each kind of bond's median. The formation energy is from the elements' crystals and molecules, whose runs had their own cutoff and k-meshes, with no correction. The electrons' responses are plain r²SCAN's. The spectrum is of independent electrons on a finer mesh, with the empty bands raised by HSE06's shift. Tauc's line is fitted where α is 100,000 to 400,000 per cm. The index is at 1550 nm, from that spectrum alone. The index leaves out the defects' absorption, below the Tauc gap or under 0.25 eV in r²SCAN. A nearly gapless cell's index can be a fifth from the others'.", "check_against_measurements": {"summary": "Against measurements on chalcogenide films and glasses, this method's mean error, and its root-mean-square error in a change, were: density 3% low and 4% (32 cases, and 1 with no value); Young's modulus 14% low and 20% (32 cases); index 7% high and 11% (18 cases); dielectric constant κ 4% high and 24% (8 cases, and 2 with no value); Tauc gap 22% low and 29% (27 cases). Over amorphous materials of all sorts, they were 1% high and 2% for 50 bond lengths, and 1% high and 13% for 53 coordination numbers. Between like materials the Tauc gap did no better than predicting no change. There were too few cases to judge dielectric constant κ. No formation energy or thermal conductivity was compared.", "properties": {"density": {"bar": "met", "least_change_taken_as_resolved": "10%"}, "Young's modulus": {"bar": "missed, with an error in a change of 20%, against a bar of 13% and 44% for predicting no change", "least_change_taken_as_resolved": "22%"}, "refractive index": {"bar": "missed, with an error in a change of 11%, against a bar of 3.5% and 22% for predicting no change", "least_change_taken_as_resolved": "13%"}, "mean bond length": {"bar": "missed, with an error in a change of 2.7% among films, against a bar of 2% and 22% for predicting no change", "least_change_taken_as_resolved": "4%"}, "mean coordination number": {"bar": "missed, with an error in a change of 13% (15% among films), against a bar of 10% and 69% for predicting no change", "least_change_taken_as_resolved": "17%"}}, "failed": {"Tauc gap, between like materials": "an error in a change of 29%, against a bar of 9% and 24% for predicting no change"}}, "atoms_in_the_cell": {"Ge": 20, "Si": 31, "Te": 49}, "density_g_per_cm3": 4.637, "youngs_modulus_gpa": 30.41, "mean_coordination": 2.98, "mean_bond_length_angstrom": 2.542, "formation_energy_ev_per_atom": 0.072, "static_dielectric_constant": 16.259, "refractive_index": 3.687, "tauc_gap_ev": 0.773, "bulk_modulus_gpa": 24.334, "shear_modulus_gpa": 11.771, "electronic_dielectric_constant": 11.411, "hse06_gap_between_levels_at_gamma_ev": 1.029, "failures": [], "structure_from_the_learned_potential": {"cubic_cell_side_angstrom": 14.571, "positions_angstrom": {"Ge": [[5.351, 13.209, 13.3], [8.484, 6.692, 6.37], [9.485, 7.792, 8.398], [11.899, 9.523, 3.577], [13.545, 1.343, 13.562], [4.767, 14.109, 8.952], [9.422, 6.964, 10.948], [8.439, 9.098, 13.892], [12.246, 7.327, 13.905], [13.054, 3.443, 4.437], [9.281, 1.028, 10.134], [7.284, 9.236, 3.158], [7.063, 12.958, 9.24], [2.781, 12.861, 8.226], [12.872, 1.924, 11.302], [1.071, 5.551, 12.443], [13.893, 3.327, 0.457], [5.556, 5.397, 4.408], [5.258, 5.668, 0.761], [8.953, 2.951, 1.32]], "Si": [[6.056, 6.896, 13.354], [4.364, 9.446, 1.017], [0.34, 9.055, 0.348], [9.932, 11.234, 6.198], [5.023, 6.4, 11.292], [1.651, 3.461, 7.081], [12.023, 14.179, 14.145], [11.485, 0.161, 10.471], [10.369, 11.193, 2.755], [6.004, 9.268, 13.834], [12.199, 6.127, 6.122], [4.495, 14.158, 1.004], [3.254, 1.803, 3.831], [14.0, 0.797, 7.75], [11.424, 3.842, 11.8], [3.847, 3.687, 0.833], [0.183, 1.454, 9.892], [12.022, 10.091, 5.887], [5.257, 5.394, 8.254], [13.901, 2.937, 6.662], [10.431, 13.518, 6.766], [10.236, 6.034, 4.861], [5.306, 1.836, 1.093], [6.016, 12.832, 2.206], [11.257, 13.332, 2.614], [14.044, 11.082, 6.604], [8.576, 11.093, 4.228], [12.157, 13.964, 8.334], [2.679, 1.539, 6.14], [1.567, 14.415, 11.07], [1.307, 14.249, 6.817]], "Te": [[5.79, 2.018, 3.616], [6.417, 7.972, 5.392], [7.56, 14.261, 11.517], [7.059, 2.471, 13.968], [9.314, 9.587, 11.494], [8.557, 6.446, 13.762], [12.18, 8.19, 7.624], [0.48, 12.718, 4.972], [3.96, 0.658, 11.174], [3.707, 7.278, 2.156], [11.433, 12.812, 12.098], [4.969, 1.473, 7.18], [0.211, 6.502, 0.351], [2.409, 4.014, 2.911], [0.954, 14.218, 13.47], [1.189, 9.279, 7.219], [4.864, 10.736, 3.159], [7.423, 13.392, 4.252], [8.661, 10.292, 8.147], [8.426, 0.373, 7.649], [13.327, 12.803, 1.251], [14.022, 5.899, 4.409], [12.194, 6.262, 11.318], [7.146, 4.45, 6.73], [5.115, 10.763, 11.988], [3.084, 5.623, 6.827], [11.424, 0.134, 4.751], [10.336, 7.545, 2.837], [2.416, 14.435, 2.448], [2.826, 7.489, 11.805], [2.537, 3.429, 13.307], [9.165, 3.602, 10.66], [5.243, 4.054, 10.373], [14.391, 9.551, 2.823], [13.528, 9.581, 12.942], [2.329, 10.571, 14.56], [7.388, 12.196, 0.268], [11.209, 3.933, 14.401], [10.374, 3.597, 4.292], [3.485, 10.76, 6.9], [1.835, 11.99, 10.46], [1.668, 3.45, 9.602], [7.38, 5.427, 2.335], [12.277, 4.362, 7.962], [10.524, 10.32, 0.37], [9.946, 0.124, 0.933], [13.67, 1.758, 2.621], [5.899, 7.674, 9.218], [13.156, 11.746, 8.892]]}}, "structure_relaxed_by_dft": {"cubic_cell_side_angstrom": 14.536, "positions_angstrom": {"Ge": [[5.416, 13.094, 13.216], [8.414, 6.694, 6.329], [9.386, 7.842, 8.336], [11.945, 9.469, 3.542], [13.518, 1.385, 13.454], [4.766, 14.075, 8.941], [9.289, 6.888, 10.814], [8.512, 8.992, 13.867], [12.189, 7.346, 13.829], [13.041, 3.469, 4.407], [9.272, 1.0, 10.08], [7.222, 9.213, 3.158], [7.035, 12.897, 9.086], [2.761, 12.816, 8.234], [12.865, 1.976, 11.193], [0.947, 5.497, 12.455], [13.82, 3.386, 0.365], [5.518, 5.026, 4.498], [5.196, 5.722, 0.858], [8.847, 2.92, 1.296]], "Si": [[6.009, 6.976, 13.443], [4.334, 9.49, 1.103], [0.406, 9.043, 0.307], [9.938, 11.218, 6.147], [4.915, 6.506, 11.396], [1.671, 3.464, 7.068], [12.021, 14.164, 14.034], [11.494, 0.181, 10.407], [10.398, 11.122, 2.679], [6.074, 9.365, 13.962], [12.128, 6.123, 6.14], [4.509, 14.162, 0.997], [3.26, 1.783, 3.868], [14.016, 0.806, 7.691], [11.349, 3.83, 11.722], [3.814, 3.724, 0.905], [0.229, 1.436, 9.83], [12.016, 10.054, 5.853], [5.251, 5.386, 8.319], [13.888, 2.962, 6.631], [10.462, 13.5, 6.677], [10.186, 6.029, 4.843], [5.256, 1.873, 1.107], [5.983, 12.852, 2.282], [11.21, 13.281, 2.543], [14.017, 11.075, 6.557], [8.617, 11.034, 4.169], [12.156, 13.969, 8.263], [2.703, 1.54, 6.149], [1.586, 14.373, 11.042], [1.343, 14.208, 6.78]], "Te": [[5.804, 1.983, 3.641], [6.289, 7.865, 5.368], [7.587, 14.106, 11.429], [6.984, 2.46, 13.894], [9.251, 9.487, 11.42], [8.458, 6.338, 13.728], [12.069, 8.201, 7.64], [0.595, 12.654, 4.916], [3.983, 0.658, 11.171], [3.597, 7.352, 2.21], [11.515, 12.751, 11.977], [4.986, 1.499, 7.202], [0.204, 6.488, 0.418], [2.448, 4.048, 3.041], [0.987, 14.249, 13.461], [1.132, 9.24, 7.228], [4.816, 10.787, 3.265], [7.555, 13.371, 4.231], [8.547, 10.342, 8.036], [8.442, 0.348, 7.579], [13.326, 12.813, 1.201], [13.966, 5.95, 4.443], [12.105, 6.221, 11.244], [7.167, 4.402, 6.844], [5.175, 10.605, 11.954], [3.078, 5.627, 6.864], [11.551, 0.088, 4.675], [10.237, 7.571, 2.85], [2.426, 14.415, 2.441], [2.625, 7.49, 11.722], [2.509, 3.443, 13.349], [9.088, 3.581, 10.601], [5.209, 4.138, 10.494], [14.441, 9.553, 2.796], [13.593, 9.48, 12.795], [2.347, 10.663, 0.047], [7.296, 11.981, 0.361], [11.084, 3.861, 14.308], [10.359, 3.589, 4.256], [3.494, 10.667, 6.969], [1.835, 11.938, 10.472], [1.659, 3.479, 9.584], [7.342, 5.324, 2.41], [12.203, 4.32, 7.945], [10.632, 10.281, 0.301], [9.872, 0.045, 0.823], [13.683, 1.83, 2.529], [5.82, 7.698, 9.283], [13.134, 11.748, 8.847]]}}, "run_times": ["melt and quench on a learned NEP in LAMMPS, and an anneal on PET-MAD-S 1.6, 6 runs (100 atoms): 1,125 to 1,175 s each on 4 vCPUs (AMD EPYC).", "r²SCAN+rVV10 relaxation in VASP, 6 runs (100 atoms): 342 to 1,248 s each on 16 vCPUs (AMD EPYC, Intel Xeon).", "r²SCAN response to a field in VASP, 3 runs (100 atoms): 1,608 to 2,621 s each on 16 vCPUs (AMD EPYC, Intel Xeon).", "r²SCAN+rVV10 force constants in VASP, 3 runs (100 atoms): 417 to 682 s each on 16 vCPUs (AMD EPYC).", "r²SCAN+rVV10 elastic constants in VASP, 6 runs (100 atoms): 580 to 2,929 s each on 16 vCPUs (AMD EPYC, Intel Xeon).", "HSE06 levels in VASP, 4 runs (100 atoms): 132 to 759 s each on 16 vCPUs (AMD EPYC).", "r²SCAN optical spectrum in VASP, 4 runs (100 atoms): 408 to 900 s each on 16 vCPUs (AMD EPYC, Intel Xeon).", "r²SCAN response to a field in VASP, with no result: 6,924 s on 16 vCPUs (AMD EPYC)."]}